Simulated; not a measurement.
{"formula": "Dy3CuGeS7", "space_group": "P6_3", "property": "lattice thermal conductivity", "of": {"temperature_K": 300}, "method": {"name": "the phonons' Boltzmann equation with three-phonon, four-phonon and isotope scattering, and wave-like tunnelling between branches, on forces from r²SCAN", "program": "Our DFT code, phono3py 4.13 and FourPhonon 1.3, with our own scripts for the force constants", "known_error": "In our test of r²SCAN near 300 K on 44 crystals that are bonded in three dimensions, it lay typically 13% above single crystals' measured values and 50% above polycrystals', and one in ten was off by a factor of 2."}, "notes": ["The crystal is taken as perfectly ordered, and any mixing of its elements on one kind of site, as in a solid solution, would usually lower the conductivity, and greatly if their masses differ widely.", "The conductivity is a mean over directions, for the perfect lattice as it is at 0 K, whether or not that survives to this temperature.", "The force constants were fitted to the forces in 58 randomly displaced supercells, with Born charges found by perturbation theory in our DFT code with r²SCAN.", "The strongest bonds set the cubic forces' share, which says little of a loosely held atom.", "The carriers' medians are weighted by the heat that each mode carries, and that of the free path needn't be the product of the other two. These medians follow whichever modes still carry the heat, so more scattering can raise them.", "Branches are counted from the lowest at each wavevector.", "The phonons' mesh has 225 wavevectors, and a listed mode's share of the heat is that of all its equivalent wavevectors together. The modes nearest Γ also stand for the longer waves that the mesh misses, so their shares, and those of the lowest frequencies, depend on the mesh.", "Tunnelling between branches is in the conductivity, and is left out of the shares of the heat and of the medians.", "The 4f levels of Dy, which scatter phonons and hold heat in a real crystal, are left out.", "An element's sites are numbered in the order in which the structure lists them.", "Wavevectors q are in the reciprocal axes of the conventional cell.", "Our tests of these vibrations against measurement had no crystal with a partly filled 4f shell in the core.", "The remaining notes are on the crystal's structure and ground state.", "Dy is calculated as trivalent, with its 4f electrons held in the core, so their moment and levels are left out. Its PAW file is pslibrary's, regenerated with an added f projector that was set by agreement with VASP.", "r²SCAN puts Cu's and Ag's filled d levels too high, so such a compound's gap is typically 0.6 to 1.1 eV too narrow, and can close."], "values": {"conductivity_W_per_m_K": 2.0, "conductivity_by_axis_W_per_m_K": {"a": 1.9, "b": 1.9, "c": 2.1}, "isotopically_pure_conductivity_W_per_m_K": 2.0, "conductivity_in_100_nm_grains_W_per_m_K": 1.4, "conductivity_by_axis_within_one_100_nm_grain_W_per_m_K": {"a": 1.2, "b": 1.2, "c": 1.6}, "frequency_below_which_heat_is_carried_in_100_nm_grains_cm-1": {"50%": 44, "90%": 98}, "percent_of_heat_by_the_lowest_three_branches_in_100_nm_grains": 65, "lattice_thermal_diffusivity_mm2_per_s": 1.1, "isochoric_heat_capacity_MJ_per_m3_K": 1.85, "heat_carriers": {"median_free_path_nm": 40, "median_speed_km_per_s": 2.3, "median_lifetime_ps": 15, "percent_of_heat_capacity_that_carries_half_the_heat": 0.42}, "frequency_below_which_heat_is_carried_cm-1": {"50%": 36, "90%": 76}, "percent_of_heat_by_frequency_cm-1": {"0 to 40": 59, "40 to 60": 21, "60 to 80": 11, "80 to 100": 3, "100 to 120": 2, "over 120": 4}, "percent_of_heat_by_branch": {"1": 25, "2": 25, "3": 25, "4": 4, "5": 4, "6": 3, "7 to 72": 14}, "modes_that_carry_the_most_heat": [{"branch": 3, "at": "q = (1/5, 0, 0)", "equivalent_wavevectors": 6, "frequency_cm-1": 36, "speed_km_per_s": 4.2, "lifetime_ps": 28, "percent_of_heat": 12.2}, {"branch": 3, "at": "q = (1/5, 0, 1/9)", "equivalent_wavevectors": 12, "frequency_cm-1": 45, "speed_km_per_s": 4.0, "lifetime_ps": 12, "percent_of_heat": 7.7}, {"branch": 2, "at": "q = (1/5, 0, 1/9)", "equivalent_wavevectors": 12, "frequency_cm-1": 27, "speed_km_per_s": 2.5, "lifetime_ps": 24, "percent_of_heat": 6.0}, {"branch": 2, "at": "q = (1/5, 0, 0)", "equivalent_wavevectors": 6, "frequency_cm-1": 22, "speed_km_per_s": 2.6, "lifetime_ps": 34, "percent_of_heat": 5.6}, {"branch": 1, "at": "q = (1/5, 0, 0)", "equivalent_wavevectors": 6, "frequency_cm-1": 21, "speed_km_per_s": 2.6, "lifetime_ps": 32, "percent_of_heat": 5.4}, {"branch": 1, "at": "q = (1/5, 0, 1/9)", "equivalent_wavevectors": 12, "frequency_cm-1": 20, "speed_km_per_s": 1.9, "lifetime_ps": 30, "percent_of_heat": 4.6}, {"branch": 3, "at": "q = (0, 0, 1/9)", "equivalent_wavevectors": 2, "frequency_cm-1": 24, "speed_km_per_s": 3.7, "lifetime_ps": 43, "percent_of_heat": 4.0}, {"branch": 1, "at": "q = (1/5, 0, 2/9)", "equivalent_wavevectors": 12, "frequency_cm-1": 31, "speed_km_per_s": 2.1, "lifetime_ps": 17, "percent_of_heat": 2.4}], "heat_capacity_weighted_anharmonic_linewidth_percent_of_frequency": 1.9, "cubic_forces_at_classical_thermal_displacements_percent_of_harmonic": 17, "four_phonon_percent_of_heat_carrying_phonons_scattering": 10, "tunnelling_percent_of_conductivity": 10}, "structure": {"cell": {"a": 9.822, "c": 5.837}, "sites": [["Dy", "6c", 0.1357, 0.3582, 0], ["Cu", "2a", 0, 0, 0.0665], ["Ge", "2b", "1/3", "2/3", 0.4181], ["S", "2b", "1/3", "2/3", 0.7933], ["S", "6c", 0.1013, 0.2586, 0.5451], ["S", "6c", 0.0982, 0.577, 0.2587]], "relaxed_in": "r²SCAN", "starting_structure": "a calculated one from the Materials Project"}, "ground_state": {"method": "r²SCAN", "program": "our DFT code", "energy_above_hull_meV_per_atom": 0, "magnetic_order_without_4f_moments": "none"}, "notes_on_the_results": {"notes": ["The conductivity would be 11% higher without four-phonon scattering, and unchanged in the relaxation-time approximation.", "Our own correction for the longest sound waves, which phono3py's mesh samples poorly, gives 18% of the conductivity.", "The grains' walls are taken to scatter every phonon. The conductivity in grains includes 0.19 W/(m K) of tunnelling, which was calculated again with the walls' scattering added to the modes' widths. The values by axis within one grain include tunnelling.", "Tunnelling isn't calculated again for the mean values without four-phonon scattering and with one isotope of each element, but is held at 0.19 W/(m K).", "By the fitted force constants, the lowest optical mode at Γ is 47 cm⁻¹, moving the atoms mostly perpendicular to c, with 83% of its kinetic energy on Dy and 13% on S; and the lowest mode of the waves that double the cell, at M, is 44 cm⁻¹, moving the atoms mostly perpendicular to c, with 70% of its kinetic energy on Dy and 19% on S (11% on S2). A mode can be low because its atoms are heavy, so these shares needn't show which atom is held most loosely.", "A separate calculation of its harmonic spectrum, by frozen waves, found no imaginary mode at its own wavevectors."]}, "run_times": {"this_property": ["Drawing of randomly displaced supercells: 2 s on 4 vCPUs (AMD EPYC).", "Our DFT code, r²SCAN single point, 62 runs: from 14 s (72 atoms, 2×2×2 k-mesh) to 1.9 min (120 atoms, 9 k-points) on 16 vCPUs (AMD EPYC), summing to 36 min.", "Our DFT code, r²SCAN DFPT permittivity and Born charges with their ground state (24 atoms, 45 k-points, 288-point k-mesh for the field's response in a reduced basis): 14 min on 16 vCPUs (AMD EPYC).", "phono3py and FourPhonon, phonon Boltzmann transport with three-phonon scattering and randomly sampled four-phonon processes, after a fit of force constants to given forces (24 atoms, 225 three-phonon q-points): 2.9 min on 16 vCPUs (AMD EPYC).", "Together these used 14 vCPU-hours."]}}